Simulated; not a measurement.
{"formula": "MnSeS", "space_group": "C2/m", "property": "Bader charges", "method": {"name": "r²SCAN+rVV10, with Bader's analysis of the density", "program": "our DFT code", "known_error": "In our tests on over 100 crystals, our DFT code's and VASP's mean charges of an element differed by 0.01 e in the median, and by about 0.3 e at most, in perchlorates, where our DFT code's match a calculation with all the electrons."}, "notes": ["Sites are numbered by element in the order of the structure's list, and are given only where an element's atoms differ by 0.05 e or more.", "A Bader charge is not an oxidation state: in a salt it's usually smaller, and in an alloy it also counts how the atoms share the space.", "Our own script averages the atoms' charges, and gives any maximum of the density on a bond between two like atoms of a non-metal or metalloid to those atoms.", "Electrons between the atoms, as in an electride, count as an atom's unless the density has a maximum there.", "The remaining notes are on the crystal's structure and ground state.", "Without a U, r²SCAN+rVV10 can turn an insulating sulfide or selenide with moments into a metal, as r²SCAN did GaV₄S₈ in our tests, though most such metals had no gap in HSE06 either.", "r²SCAN+rVV10 can give a metal moments that are too large, or that the real one lacks, and can choose the wrong order.", "r²SCAN's large moments on Mn made several metals' volumes over 5% too large in our tests."], "caution": "The crystal's structure or ground state is in some doubt; see the notes after the results.", "structure": {"cell": {"a": 11.991, "b": 3.432, "c": 5.965, "beta": 98.38}, "sites": [["Mn", "2a", 0, 0, 0], ["Mn", "2d", 0, 0.5, 0.5], ["Se", "4i", 0.1235, 0, 0.3704], ["S", "4i", 0.3943, 0, 0.138]], "relaxed_in": "r²SCAN+rVV10", "starting_structure": "a calculated one from the Alexandria database"}, "values": {"mean_charges_e": {"Mn": 1.25, "Se": -0.53, "S": -0.72}, "charges_of_unlike_sites_e": {"Mn1": 1.28, "Mn2": 1.21}, "mean_basin_volumes_Å3": {"Mn": 9.5, "Se": 26.6, "S": 24.7}}, "ground_state": {"method": "r²SCAN+rVV10", "program": "our DFT code", "energy_above_hull_meV_per_atom": 10, "magnetic_order": "ferromagnetic", "kind_of_order_is_decided_in_this_method": false}, "notes_on_the_results": {"notes": ["The remaining notes are on the crystal's structure and ground state.", "The magnetic order is undecided, since the lowest states are too close to rank with confidence."]}, "run_times": {"this_property": ["Our DFT code, r²SCAN+rVV10 single point with Bader charges (6 atoms, 960 k-points, spin-polarised): 47 s on 16 vCPUs (AMD EPYC)."]}}